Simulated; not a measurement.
{"formula": "UCo2P2", "space_group": "P4/nmm", "property": "altermagnetism and spin splitting", "method": {"name": "r²SCAN", "program": "dft", "known_error": "Its classing of a given order agreed with a second analysis for all 137 antiferromagnets in our tests, so it is as sure as the calculated order and structure."}, "notes": ["The values leave out spin–orbit coupling.", "The remaining notes are on the crystal's structure and ground state.", "A partly filled 5f shell has several states in r²SCAN, and a calculation can end in one that is up to 0.1 eV per atom above the lowest, with another gap and another ranking of the magnetic orders. In our tests, r²SCAN's volumes for metals with moments on uranium ran from 4% too small to 7% too large.", "The moments on uranium are the spins alone, without the orbital moment, which opposes the spin and is usually as large or larger. The real moments on uranium, and their order, may be quite different, and in many such metals they vanish.", "DFT can miss strong correlation in the 5f bands of uranium, so the real states at the Fermi level may be quite different.", "r²SCAN can give a metal moments that are too large, or that the real one lacks, and can choose the wrong order."], "caution": "The crystal's structure or ground state is in some doubt; see the notes after the results.", "values": {"is_altermagnet": false, "largest_spin_moment_within_a_sphere_μB": 1.91}, "structure": {"origin_choice": 2, "cell": {"a": 3.979, "c": 8.792}, "sites": [["U", "2c", 0.25, 0.25, 0.249], ["Co", "2a", 0.75, 0.25, 0], ["Co", "2c", 0.25, 0.25, 0.6098], ["P", "2b", 0.75, 0.25, 0.5], ["P", "2c", 0.25, 0.25, 0.8643]], "relaxed_in": "r²SCAN", "starting_structure": "a calculated one from the Materials Project"}, "ground_state": {"method": "r²SCAN", "program": "dft", "energy_above_hull_meV_per_atom": 0, "magnetic_order": "antiferromagnetic", "kind_of_order_is_decided_in_this_method": false}, "notes_on_the_results": {"notes": ["In the calculated order, spins are parallel out to 2.81 Å, and opposed in all of the Co1–U pairs at 2.96 Å and in none of the Co1–Co1 pairs at 3.98 Å. An element's sites are numbered as they come in the structure. The real crystal's pattern can be another.", "It isn't an altermagnet, since a translation takes one spin's atoms to the other's, which makes the two spins' bands the same at every k-point. None of the orders that were searched is one.", "The remaining notes are on the crystal's structure and ground state.", "The magnetic order is undecided, since the lowest states are too close to rank with confidence."]}}